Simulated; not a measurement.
{"formula": "BaCl2·H2O", "space_group": "Pnma", "property": "point defect", "of": {"defect": "Se on Cl's site", "site": ["Cl", "4c", 0.3783, 0.25, 0.8297]}, "method": {"name": "r²SCAN supercell at one k-point, searched from several starting structures in PBEsol, corrected for its size, and set against HSE06's band edges", "program": "VASP 6.6.1, with our DFT code for the band edges and the permittivity, and pydefect 0.10.1 for the correction", "known_error": "Twenty-four acceptors' levels were 0.26 eV from measured ones on average, and mostly too deep; formation energies were 0.5 eV off for Schottky and Frenkel pairs, nearly all in halides, and a like calculation of neutral oxygen vacancies was 0.8 eV off."}, "notes": ["Only the nearest neighbours are listed, so longer bonds may be left out.", "The remaining notes are on the crystal's structure and ground state.", "The gap in r²SCAN is typically 20 to 30% too narrow, by our tests."], "caution": "Some of these results are doubtful; see the notes after them.", "values": {"stable_charges": null, "transition_levels": null, "formation_energy_with_fermi_level_at_valence_band_top_eV": null, "formation_energy_with_fermi_level_in_mid_gap_eV": null}, "structure": {"cell": {"a": 11, "b": 4.515, "c": 9.124}, "sites": [["Ba", "4c", 0.1916, 0.25, 0.1013], ["O", "4c", 0.1535, 0.25, 0.5912], ["H", "4c", 0.0824, 0.25, 0.6551], ["H", "4c", 0.1185, 0.25, 0.494], ["Cl", "4c", 0.3783, 0.25, 0.8297], ["Cl", "4c", 0.3967, 0.25, 0.377]], "relaxed_in": "r²SCAN", "starting_structure": "a calculated one from the Materials Project"}, "ground_state": {"method": "r²SCAN", "program": "our DFT code", "energy_above_hull_meV_per_atom": 1, "magnetic_order": "none"}, "notes_on_the_results": {"notes": ["Charges from +3 to −1 were calculated, in a supercell of 72 atoms whose images lie 10.2 Å apart. There, at one mean-value k-point, away from Γ, VASP relaxed 18 defect structures with PBEsol, and then, with r²SCAN, the best at each charge that the defect held. A relaxation stops, often at its first step in the second functional, once it is predicted to gain under 4 meV more in the first or 8 meV in the second, and that gain is counted. One that runs out of steps may have up to 50 meV left. The size correction (after Kumagai and Oba) uses a static permittivity of 7.0 to 11.5 by axis. Of two sites it is on the one that is lowest at a charge of −1, by 0.01 eV in PBEsol. Its other charges were started only there, and on another site its levels may differ.", "The band edges are HSE06's, by our DFT code, 6.6 eV apart. Aligned by the mean electrostatic potential, HSE06's valence-band top lies 0.56 eV below r²SCAN's, and its conduction-band bottom 0.16 eV above r²SCAN's, whose gap is 5.89 eV with the supercell's settings. Unless it is said below, a deep level stays put while those edges move, so its depth changes by that edge's shift.", "The defect's levels aren't settled, since at a charge of +3 the whole cell rearranged. Started from the same rearrangement, the perfect supercell gains nothing that matters in PBEsol, so the rearrangement is the defect's own, and reaches too far for this cell.", "The study goes on without counting those runs of the defect, so none of the numbers below is settled. As the Fermi level rises through the gap, the defect's charge goes from +2 to +1, then 0, then −1. (+2/+1) lies 0.81 eV above the valence-band top and 5.81 eV below the conduction-band bottom. (+1/0) lies 2.01 eV above the valence-band top and 4.61 eV below the conduction-band bottom. (0/−1) lies 2.70 eV above the valence-band top and 3.92 eV below the conduction-band bottom. A missing state could only deepen the acceptor level.", "At a charge of −1, it has 4 H at 2.08 to 3.16 Å and 3 Ba at 3.17 to 3.26 Å, where Cl had 4 H at 2.25 to 3.09 Å and 3 Ba at 3.17 to 3.22 Å. At a charge of 0, with one unpaired electron and 83% of the atoms' spin on one Se, it has 4 H at 2.39 to 2.76 Å and 3 Ba at 3.27 to 3.36 Å, where Cl had 4 H at 2.25 to 3.09 Å and 3 Ba at 3.17 to 3.22 Å. At a charge of +1, it has 2 H at 2.23 to 2.79 Å, 1 Cl at 2.38 Å, 1 O at 2.43 Å and 2 Ba at 3.26 to 3.32 Å, where Cl had 4 H at 2.25 to 3.09 Å and 3 Ba at 3.17 to 3.22 Å (of which 1 Ba is now 3.63 Å away and 2 H are now 2.76 to 3.41 Å away), and lies 0.6 Å off the site, and one Cl atom has moved 1.0 Å towards the defect's site. At a charge of +2, with one unpaired electron and 72% of the atoms' spin on one Se, it has 1 O at 2.25 Å, 1 Cl at 2.36 Å and 3 H at 2.48 to 2.71 Å, where Cl had 4 H at 2.25 to 3.09 Å and 3 Ba at 3.17 to 3.22 Å (of which 3 Ba are now 3.48 to 3.79 Å away and 1 H is now 3.51 Å away), and lies 0.8 Å off the site, and one Cl atom has moved 1.4 Å towards the defect's site.", "Formation energy, not settled: 0.89 eV with the Fermi level in mid-gap (−1.31 eV at the valence-band top and −2.42 eV at the conduction-band bottom), under the conditions of growth that favour the defect most, with chemical potentials, counted from the elements at 0 K, of 0.00 eV for Se and −1.82 eV for Cl, in equilibrium with H₂ gas at 1000 K and 1 bar, elemental Se, solid BaCl₂ from the Materials Project, solid BaCl₂·2H₂O from the Materials Project and solid Ba(OH)Cl·2H₂O from the Materials Project. Where the energy is below zero, the defect would form until it had moved the Fermi level. These energies put the crystal 1 meV per atom above its competing phases of other formulas, which is within the functional's error, so it is taken as level with them, which narrows the chemical potentials' range or fixes them.", "At a charge of 0 the defect can capture an electron from the conduction-band bottom, which frees 3.92 eV. Its luminescence isn't settled, since its levels aren't, so these numbers are only for information. The atoms then move, by 5.3 amu^½ Å in mass-weighted distance, and give 1.15 eV to phonons, so the emission peaks at 2.77 eV. Of that relaxation, 0.41 eV is the correction for the cell's size, mostly for the ions' polarisation beyond it. The motion and its forces are only those within the cell. By the forces that set off that motion, the phonons' mean energy is 75 meV, and so the Huang–Rhys factor is 15. That makes the band 0.69 eV wide at half its height in the cold, and 0.73 eV at 300 K. The two states' parabolas cross 1.7 eV up, which is the classical barrier to capture without light. Any error in HSE06's gap passes into these energies.", "At a charge of +3 at least one starting structure didn't settle, or rearranged the whole cell, and is left out.", "These further numbers aren't settled. Another state at a charge of +3 isn't counted, since the whole cell rearranged. If it is counted, then by r²SCAN's own states, at +3, +2, +1, 0 and −1, (+3/+1) lies 0.98 eV above the valence-band top."]}, "run_times": {"this_property": ["Our DFT code, r²SCAN single point (24 atoms, 24 k-points): 13 s on 4 vCPUs (AMD EPYC).", "Our DFT code, HSE06 single point with band energies (24 atoms, 12 k-points, bands at 2 k-points): 88 s on 16 vCPUs (AMD EPYC).", "Our DFT code, r²SCAN single point with band energies (24 atoms, 48 k-points, bands at 4 k-points): 22 s on 4 vCPUs (AMD EPYC).", "Our DFT code, r²SCAN DFPT Γ-point phonons, permittivity and Born charges with their ground state (24 atoms, 24 k-points, further k-points of its own for the field's response): 49 s on 16 vCPUs (AMD EPYC).", "pydefect, finite-size charge corrections, 26 runs: 2 to 4 s each on 4 vCPUs (AMD EPYC), summing to 61 s.", "Its runs, timed or not, include those on the perfect crystal, and any on an element, but not those behind its hull of competing phases."]}}